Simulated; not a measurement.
{"formula": "Mg14GaSi", "space_group": "P-6m2", "property": "plasma frequency and Fermi velocity", "method": {"name": "r²SCAN", "program": "The DFT code and BoltzTraP2 26.3.1", "known_error": "In our tests on 28 metals, its plasma frequencies missed the measured ones by 13% in the median and were mostly too high, most of all in the magnets Fe and FeSn, at 1.7 and 2.6 times the measured."}, "notes": ["BoltzTraP2 interpolated the bands from 2254 irreducible k-points. The sums over the Fermi surface are at 300 K, without spin–orbit coupling. The plasma frequency is Drude's, unscreened. All electrons are taken to have one mean free path λ, which isn't calculated. Correlations that make electrons heavier are left out."], "caution": "The crystal's structure or ground state is in some doubt; see the notes after the results.", "values": {"plasma_frequency_eV": 5.09, "rms_fermi_velocity_1e5_m_per_s": 7.33, "resistivity_times_mean_free_path_1e-16_ohm_m2": 14.6, "lowest_plasma_frequency_eV": 4.97, "highest_plasma_frequency_eV": 5.33, "resistivity_times_mean_free_path_along_best_axis_1e-16_ohm_m2": 13.6, "resistivity_times_mean_free_path_along_worst_axis_1e-16_ohm_m2": 15.2}, "structure": {"cell": {"a": 6.223, "c": 10.111}, "sites": [["Mg", "2g", 0, 0, 0.2496], ["Mg", "3j", 0.8333, 0.1667, 0], ["Mg", "3k", 0.8345, 0.1655, 0.5], ["Mg", "6n", 0.4973, 0.5027, 0.2527], ["Ga", "1c", "1/3", "2/3", 0], ["Si", "1d", "1/3", "2/3", 0.5]], "relaxed_in": "r²SCAN", "starting_structure": "a calculated one from the Alexandria database"}, "ground_state": {"method": "r²SCAN", "program": "dft", "energy_above_hull_meV_per_atom": 84, "magnetic_order": "none"}, "notes_on_the_results": {"notes": ["The plasma frequency is 4.97 eV in the ab plane and 5.33 along c, with a root mean square of 5.09. On their own k-mesh, these sums have 0.39 states per eV and atom at the Fermi level.", "The resistivity times λ is 15.2 × 10⁻¹⁶ Ω m² in the ab plane and 13.6 along c, with a harmonic mean of 14.6.", "The remaining notes are on the crystal's structure and ground state.", "Learned potentials relaxed some other structures of this formula and put them higher, and DFT didn't calculate them, so one may still be lower."]}, "run_times": {"this_property": ["r²SCAN single point with band energies, 12 runs (16 atoms, 196 k-points): from 19 s (bands at 30 k-points) to 89 s (bands at 1,127 k-points) on 16 vCPUs, summing to 10 min.", "BoltzTraP2, band interpolation and Boltzmann transport, 6 runs (16 atoms): from 5 s (9 bands, 30 irreducible k-points) to 51 s (11 bands, 2,254 irreducible k-points) on 4 vCPUs, summing to 95 s.", "Together these used 2.9 vCPU-hours."]}}